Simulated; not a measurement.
{"pair": "Y–Au", "atomic_numbers": [39, 79], "series": ["Short-range repulsion between Y and another atom", "Short-range repulsion between Au and another atom"], "about": "The energy of two neutral atoms as they're pushed together, over that of the separate atoms in the same method. It sets how an ion scatters and slows in plasma etching, sputtering and implantation. Each value is that of the lowest electronic state found with the nuclei at rest. A real collision can be too fast to stay in that state, and can eject electrons, and in a solid the neighbours change the last few eV.", "method": "All-electron calculations in PySCF, spin-unrestricted, with scalar relativity (spin-free X2C), Gaussian nuclei, density fitting and no spin–orbit coupling. The basis is Dyall's uncontracted all-electron triple-zeta one, to which we added even-tempered diffuse functions, and d and f functions in its gaps. It has no counterpoise correction. Of the functionals, r²SCAN is the main one, and only ωB97M-V has a term for dispersion.", "search": "At each distance r²SCAN searched the spins and the numbers of filled σ, π, δ and φ orbitals, in the like double-zeta basis, with real orbitals and the symmetry C2v. It moved one electron at a time, tried the neighbouring distances' configurations and orbitals, and tried opposite spins on the two atoms. The other methods ranked up to twelve of its configurations within 2 eV of its lowest, in that basis. Its own lowest few and each of theirs were then run in the triple-zeta basis, where each method gives its lowest. They all start from r²SCAN's orbitals, so they can miss a state that it puts higher or lacks, as where Hartree–Fock would part the two spins further, or slide into another of the same symmetry. No solution's stability was tested, so one may be a saddle point, and too high. For each free atom, up to eight within 2 eV were run in every method. A d-block atom was also run from every high-spin filling of its s and d orbitals, and of their hybrids. Under about 100 eV, Hartree–Fock then made a like search of its own for the pair, and gives the lower of its two results. MP2 and CCSD(T) weren't run on that search's states.", "correlated_methods": "CCSD(T) is unrestricted MP2 in the triple-zeta basis, plus the difference between CCSD(T) and MP2 in the double-zeta one, without its highest empty orbitals. For the pair it's the lowest over the configurations that are lowest in r²SCAN, ωB97M-V or MP2. A run with an amplitude over 0.6 has broken down, and isn't counted, for the pair or for an atom. CCSD(T) also needs the same Hartree–Fock determinant in both bases. So under 100 eV it isn't given where a jump in the difference between their MP2 correlation energies suggests otherwise, as at about 0.2% of points. MP2 and CCSD(T) correlate the outer 20 of the 118 electrons, and are given only at distances where a gap still lies between those and the rest. In MP2 tests of four heavy pairs that freeze shallow shells, that raised the repulsion by up to 4% at 20 to 110 eV, and by up to 16% at a few eV.", "formulas": "ZBL, Kr–C and Molière aren't calculations of this pair. They're the general screened Coulomb formulas that simulators of sputtering and implantation use, with the last two on Firsov's screening length, as in SDTrimSP's manual (Mutzke et al., report IPP 2019-02).", "numerical_checks": "A sample of 89 pairs was searched again, about twice as widely. Atoms with open d shells are the hardest to search, and there is one such atom in 39 of those pairs, and two in 14. Of the sample's 1845 distances, the second search was over 0.05 eV lower at 5 (at worst by 0.08 eV, for Mg–La at 2.2 Å, or 4% of its energy of 2.11 eV), and the first at 4 (at worst by 0.12 eV, for Br–Zr at 2 Å, or 7.1% of its energy of -1.67 eV). At 24 test geometries of 12 pairs, a much finer grid, exact integrals on the same density, and dropping fewer nearly dependent functions each moved r²SCAN's repulsion by at most 0.004 eV, and at most 0.7%.", "lab_check": "This sort of pair hasn't been checked against measurements, which we have only for pairs of noble gases. Pairs of noble gases missed our check against 26 curves of 14 pairs, which were fitted to the scattering of fast beams between 1954 and 1974, and mostly come from one review (Leonas, Sov. Phys. Usp. 15, 266 (1973)). At the middles of those curves, from 0.4 to 78 eV, r²SCAN's closest approach is off by a mean 5.4% (the mark was 5%, the signed mean is +3.7% and the worst 13%), CCSD(T)'s by 5.4% and the ZBL formula's by 9.7%. In its changes between pairs, of a mean 0.61 Å, r²SCAN is off by 21% (the mark was a third), with the right sign in 219 of the 222 over 0.1 Å.", "free_atoms_in_r²SCAN": {"Y": {"spin": 1, "highest_filled_level_eV": -3.2}, "Au": {"spin": 1, "highest_filled_level_eV": -6.33}}, "energies_eV": [{"distance_Å": 0.35, "r²SCAN": 10405.2, "LDA": 10381.0, "PBE0": 10399.9, "ωB97M-V": 10405.5, "Hartree–Fock": 10420.7, "MP2": 10416.8, "CCSD(T)": 10417.4, "ZBL": 11268.3, "Kr–C": 10069.6, "Molière": 11549.4}, {"distance_Å": 0.4, "r²SCAN": 7167.7, "LDA": 7147.3, "PBE0": 7163.2, "ωB97M-V": 7168.0, "Hartree–Fock": 7180.6, "MP2": 7177.2, "CCSD(T)": 7177.8, "ZBL": 7741.1, "Kr–C": 6846.8, "Molière": 8215.5}, {"distance_Å": 0.45, "r²SCAN": 5026.4, "LDA": 5009.6, "PBE0": 5022.5, "ωB97M-V": 5026.5, "Hartree–Fock": 5035.4, "ZBL": 5469.2, "Kr–C": 4782.7, "Molière": 5966.0}, {"distance_Å": 0.5, "r²SCAN": 3566.8, "LDA": 3553.7, "PBE0": 3563.9, "ωB97M-V": 3567.0, "Hartree–Fock": 3572.1, "ZBL": 3952.7, "Kr–C": 3416.2, "Molière": 4398.8}, {"distance_Å": 0.6, "r²SCAN": 1927.2, "LDA": 1918.1, "PBE0": 1925.7, "ωB97M-V": 1927.9, "Hartree–Fock": 1932.0, "ZBL": 2176.2, "Kr–C": 1837.6, "Molière": 2470.0}, {"distance_Å": 0.7, "r²SCAN": 1122.0, "LDA": 1114.9, "PBE0": 1121.0, "ωB97M-V": 1122.6, "Hartree–Fock": 1126.9, "ZBL": 1263.1, "Kr–C": 1042.4, "Molière": 1429.5}, {"distance_Å": 0.8, "r²SCAN": 672.3, "LDA": 666.7, "PBE0": 671.8, "ωB97M-V": 673.1, "Hartree–Fock": 677.1, "ZBL": 762.6, "Kr–C": 614.2, "Molière": 845.2}, {"distance_Å": 0.9, "r²SCAN": 406.9, "LDA": 402.7, "PBE0": 406.6, "ωB97M-V": 407.7, "Hartree–Fock": 410.9, "ZBL": 475.0, "Kr–C": 371.9, "Molière": 507.7}, {"distance_Å": 1.0, "r²SCAN": 250.1, "LDA": 246.9, "PBE0": 250.0, "ωB97M-V": 250.9, "Hartree–Fock": 253.5, "MP2": 250.9, "CCSD(T)": 251.8, "ZBL": 303.9, "Kr–C": 229.7, "Molière": 308.8}, {"distance_Å": 1.1, "r²SCAN": 156.4, "LDA": 153.9, "PBE0": 156.5, "ωB97M-V": 157.2, "Hartree–Fock": 159.6, "MP2": 157.0, "CCSD(T)": 157.9, "ZBL": 198.9, "Kr–C": 144.1, "Molière": 189.7}, {"distance_Å": 1.2, "r²SCAN": 99.03, "LDA": 96.92, "PBE0": 99.2, "ωB97M-V": 99.88, "Hartree–Fock": 102.1, "MP2": 99.41, "CCSD(T)": 100.4, "ZBL": 132.9, "Kr–C": 91.36, "Molière": 117.5}, {"distance_Å": 1.3, "r²SCAN": 63.09, "LDA": 61.25, "PBE0": 63.35, "ωB97M-V": 63.99, "Hartree–Fock": 66.26, "MP2": 63.34, "CCSD(T)": 64.36, "ZBL": 90.52, "Kr–C": 58.47, "Molière": 73.33}, {"distance_Å": 1.4, "r²SCAN": 40.21, "LDA": 38.58, "PBE0": 40.57, "ωB97M-V": 41.17, "Hartree–Fock": 43.45, "MP2": 40.34, "CCSD(T)": 41.41, "ZBL": 62.71, "Kr–C": 37.68, "Molière": 46.02}, {"distance_Å": 1.5, "r²SCAN": 25.42, "LDA": 23.79, "PBE0": 25.77, "ωB97M-V": 26.37, "Hartree–Fock": 28.57, "MP2": 25.46, "CCSD(T)": 26.47, "ZBL": 44.12, "Kr–C": 24.43, "Molière": 29.03}, {"distance_Å": 1.6, "r²SCAN": 15.67, "LDA": 14.18, "PBE0": 16.09, "ωB97M-V": 16.67, "Hartree–Fock": 18.88, "MP2": 15.66, "CCSD(T)": 16.67, "ZBL": 31.48, "Kr–C": 15.92, "Molière": 18.4}, {"distance_Å": 1.8, "r²SCAN": 4.973, "LDA": 3.593, "PBE0": 5.454, "ωB97M-V": 5.867, "Hartree–Fock": 8.22, "MP2": 4.801, "CCSD(T)": 5.56, "ZBL": 16.61, "Kr–C": 6.84, "Molière": 7.469}, {"distance_Å": 2.0, "r²SCAN": -0.026, "LDA": -1.207, "PBE0": 0.466, "ωB97M-V": 0.812, "Hartree–Fock": 3.152, "MP2": -0.277, "CCSD(T)": 0.394, "ZBL": 9.106, "Kr–C": 2.977, "Molière": 3.071}, {"distance_Å": 2.2, "r²SCAN": -2.271, "LDA": -3.255, "PBE0": -1.787, "ωB97M-V": -1.513, "Hartree–Fock": 0.554, "MP2": -2.514, "CCSD(T)": -1.979, "ZBL": 5.142, "Kr–C": 1.309, "Molière": 1.275}], "closest_approach": {"about": "The turning point of a head-on collision with that energy in the centre-of-mass frame, by interpolating each method's energies.", "values": [{"energy_eV": 1, "distance_Å": {"r²SCAN": 1.944, "LDA": 1.887, "PBE0": 1.969, "ωB97M-V": 1.989, "Hartree–Fock": 2.142, "MP2": 1.932, "CCSD(T)": 1.967, "ZBL": 2.813, "Kr–C": 2.266, "Molière": 2.256}, "formulas'_errors_in_%_of_r²SCAN's_distance": {"ZBL": 44.7, "Kr–C": 16.6, "Molière": 16.0}, "of_the_methods_but_Hartree–Fock": {"spread_in_%_of_r²SCAN's_distance": 5.2, "against_ZBL": "all stop the atoms closer together"}}, {"energy_eV": 3, "distance_Å": {"r²SCAN": 1.862, "LDA": 1.818, "PBE0": 1.88, "ωB97M-V": 1.895, "Hartree–Fock": 2.008, "MP2": 1.855, "CCSD(T)": 1.88, "ZBL": 2.396, "Kr–C": 1.998, "Molière": 2.005}, "formulas'_errors_in_%_of_r²SCAN's_distance": {"ZBL": 28.7, "Kr–C": 7.3, "Molière": 7.7}, "of_the_methods_but_Hartree–Fock": {"spread_in_%_of_r²SCAN's_distance": 4.1, "against_ZBL": "all stop the atoms closer together"}}, {"energy_eV": 10, "distance_Å": {"r²SCAN": 1.686, "LDA": 1.661, "PBE0": 1.695, "ωB97M-V": 1.704, "Hartree–Fock": 1.755, "MP2": 1.685, "CCSD(T)": 1.701, "ZBL": 1.968, "Kr–C": 1.71, "Molière": 1.735}, "formulas'_errors_in_%_of_r²SCAN's_distance": {"ZBL": 16.7, "Kr–C": 1.4, "Molière": 2.9}, "of_the_methods_but_Hartree–Fock": {"spread_in_%_of_r²SCAN's_distance": 2.6, "against_ZBL": "all stop the atoms closer together"}}, {"energy_eV": 30, "distance_Å": {"r²SCAN": 1.464, "LDA": 1.453, "PBE0": 1.467, "ωB97M-V": 1.471, "Hartree–Fock": 1.488, "MP2": 1.465, "CCSD(T)": 1.472, "ZBL": 1.615, "Kr–C": 1.452, "Molière": 1.493}, "formulas'_errors_in_%_of_r²SCAN's_distance": {"ZBL": 10.3, "Kr–C": -0.8, "Molière": 2.0}, "of_the_methods_but_Hartree–Fock": {"spread_in_%_of_r²SCAN's_distance": 1.3, "against_ZBL": "all stop the atoms closer together"}}, {"energy_eV": 100, "distance_Å": {"r²SCAN": 1.198, "LDA": 1.193, "PBE0": 1.198, "ωB97M-V": 1.2, "Hartree–Fock": 1.205, "MP2": 1.199, "CCSD(T)": 1.201, "ZBL": 1.274, "Kr–C": 1.18, "Molière": 1.234}, "formulas'_errors_in_%_of_r²SCAN's_distance": {"ZBL": 6.3, "Kr–C": -1.5, "Molière": 3.0}, "of_the_methods_but_Hartree–Fock": {"spread_in_%_of_r²SCAN's_distance": 0.6, "against_ZBL": "all stop the atoms closer together"}}, {"energy_eV": 300, "distance_Å": {"r²SCAN": 0.962, "LDA": 0.96, "PBE0": 0.962, "ωB97M-V": 0.963, "Hartree–Fock": 0.965, "ZBL": 1.003, "Kr–C": 0.944, "Molière": 1.006}, "formulas'_errors_in_%_of_r²SCAN's_distance": {"ZBL": 4.2, "Kr–C": -1.9, "Molière": 4.5}, "of_the_methods_but_Hartree–Fock": {"spread_in_%_of_r²SCAN's_distance": 0.3, "against_ZBL": "all stop the atoms closer together"}}, {"energy_eV": 1000, "distance_Å": {"r²SCAN": 0.722, "LDA": 0.721, "PBE0": 0.722, "ωB97M-V": 0.722, "Hartree–Fock": 0.723, "ZBL": 0.745, "Kr–C": 0.708, "Molière": 0.768}, "formulas'_errors_in_%_of_r²SCAN's_distance": {"ZBL": 3.2, "Kr–C": -2.0, "Molière": 6.3}, "of_the_methods_but_Hartree–Fock": {"spread_in_%_of_r²SCAN's_distance": 0.2, "against_ZBL": "all stop the atoms closer together"}}, {"energy_eV": 3000, "distance_Å": {"r²SCAN": 0.527, "LDA": 0.526, "PBE0": 0.527, "ωB97M-V": 0.527, "Hartree–Fock": 0.527, "ZBL": 0.545, "Kr–C": 0.52, "Molière": 0.566}, "formulas'_errors_in_%_of_r²SCAN's_distance": {"ZBL": 3.5, "Kr–C": -1.2, "Molière": 7.4}, "of_the_methods_but_Hartree–Fock": {"spread_in_%_of_r²SCAN's_distance": 0.1, "against_ZBL": "all stop the atoms closer together"}}]}, "momentum_transfer_cross_section": {"about": "The classical scattering integral of 1 − cos θ over the impact area, at that energy in the centre-of-mass frame, by our own quadrature. A calculated curve counts only where it's positive, so the pair's attraction is left out. The nuclear stopping is the energy that the moving atom loses to one at rest, integrated over the impact area, and so is that area times half its loss in a head-on collision. It's for the elements' mean masses, and leaves out electronic stopping.", "values": [{"energy_eV": 100, "area_Å²": {"r²SCAN": 5.14, "LDA": 5.1, "PBE0": 5.14, "ωB97M-V": 5.16, "MP2": 5.15, "CCSD(T)": 5.18, "ZBL": 5.86, "Kr–C": 4.95, "Molière": 5.35}, "formulas'_errors_in_%_of_r²SCAN's_area": {"ZBL": 14.0, "Kr–C": -3.6, "Molière": 4.1}, "nuclear_stopping": {"Y on Au": {"energy_in_the_laboratory_eV": 145, "eV_Å²": {"r²SCAN": 320.0, "ZBL": 365.0}}, "Au on Y": {"energy_in_the_laboratory_eV": 322, "eV_Å²": {"r²SCAN": 708.0, "ZBL": 808.0}}}}, {"energy_eV": 300, "area_Å²": {"r²SCAN": 3.38, "LDA": 3.37, "PBE0": 3.38, "ωB97M-V": 3.39, "ZBL": 3.7, "Kr–C": 3.26, "Molière": 3.64}, "formulas'_errors_in_%_of_r²SCAN's_area": {"ZBL": 9.3, "Kr–C": -3.8, "Molière": 7.6}, "nuclear_stopping": {"Y on Au": {"energy_in_the_laboratory_eV": 435, "eV_Å²": {"r²SCAN": 631.0, "ZBL": 690.0}}, "Au on Y": {"energy_in_the_laboratory_eV": 965, "eV_Å²": {"r²SCAN": 1400.0, "ZBL": 1530.0}}}}, {"energy_eV": 1000, "area_Å²": {"r²SCAN": 1.98, "LDA": 1.97, "PBE0": 1.98, "ωB97M-V": 1.98, "ZBL": 2.11, "Kr–C": 1.89, "Molière": 2.2}, "formulas'_errors_in_%_of_r²SCAN's_area": {"ZBL": 6.4, "Kr–C": -4.3, "Molière": 11.3}, "nuclear_stopping": {"Y on Au": {"energy_in_the_laboratory_eV": 1451, "eV_Å²": {"r²SCAN": 1230.0, "ZBL": 1310.0}}, "Au on Y": {"energy_in_the_laboratory_eV": 3215, "eV_Å²": {"r²SCAN": 2730.0, "ZBL": 2900.0}}}}, {"energy_eV": 3000, "area_Å²": {"r²SCAN": 1.09, "LDA": 1.09, "PBE0": 1.09, "ωB97M-V": 1.09, "ZBL": 1.17, "Kr–C": 1.06, "Molière": 1.26}, "formulas'_errors_in_%_of_r²SCAN's_area": {"ZBL": 6.8, "Kr–C": -3.0, "Molière": 15.1}, "nuclear_stopping": {"Y on Au": {"energy_in_the_laboratory_eV": 4354, "eV_Å²": {"r²SCAN": 2040.0, "ZBL": 2180.0}}, "Au on Y": {"energy_in_the_laboratory_eV": 9646, "eV_Å²": {"r²SCAN": 4520.0, "ZBL": 4830.0}}}}]}, "electronic_states": {"about": "In r²SCAN. The screening is the energy as a share of the bare nuclei's repulsion. The spin is the excess of electrons with one spin over those with the other, or 2S. Where S² is well over S(S + 1), the determinant mixes several spin states, and its spin needn't be the true ground state's. Other methods' spins are given where their lowest configuration's differs. A dipole is positive if the second atom's end is. The next configuration's energy is over the lowest's, and is given only where one that was run lies within 1 eV. It has to differ in its numbers of σ, π, δ or φ electrons, or of doubly filled orbitals.", "values": [{"distance_Å": 0.35, "screening": 0.0821, "electrons": "40 σ, 48 π, 23 δ, 7 φ", "spin": 2, "S²": 2.01, "highest_filled_level_eV": -4.46, "dipole_D": -1.66, "next_configuration_eV": 0.12, "starts_tried": 22}, {"distance_Å": 0.4, "screening": 0.0646, "electrons": "42 σ, 48 π, 23 δ, 5 φ", "spin": 2, "S²": 2.01, "highest_filled_level_eV": -2.7, "dipole_D": -4.91, "spin_in_other_methods": {"Hartree–Fock": 4, "MP2": 0, "CCSD(T)": 0}, "starts_tried": 29}, {"distance_Å": 0.45, "screening": 0.051, "electrons": "42 σ, 50 π, 22 δ, 4 φ", "spin": 4, "S²": 6.01, "highest_filled_level_eV": -3.04, "dipole_D": -2.14, "next_configuration_eV": 0.77, "starts_tried": 22}, {"distance_Å": 0.5, "screening": 0.0402, "electrons": "42 σ, 50 π, 22 δ, 4 φ", "spin": 4, "S²": 6.01, "highest_filled_level_eV": -2.56, "dipole_D": -0.15, "next_configuration_eV": 0.04, "starts_tried": 27}, {"distance_Å": 0.6, "screening": 0.0261, "electrons": "43 σ, 50 π, 21 δ, 4 φ", "spin": 4, "S²": 6.01, "highest_filled_level_eV": -2.71, "dipole_D": -3.27, "spin_in_other_methods": {"ωB97M-V": 2}, "next_configuration_eV": 0.28, "starts_tried": 26}, {"distance_Å": 0.7, "screening": 0.0177, "electrons": "44 σ, 50 π, 20 δ, 4 φ", "spin": 2, "S²": 2.1, "highest_filled_level_eV": -3.23, "dipole_D": -6.84, "spin_in_other_methods": {"Hartree–Fock": 4}, "next_configuration_eV": 0.35, "starts_tried": 23}, {"distance_Å": 0.8, "screening": 0.0121, "electrons": "44 σ, 50 π, 20 δ, 4 φ", "spin": 2, "S²": 2.03, "highest_filled_level_eV": -3.91, "dipole_D": -5.67, "starts_tried": 18}, {"distance_Å": 0.9, "screening": 0.00825, "electrons": "44 σ, 50 π, 20 δ, 4 φ", "spin": 2, "S²": 2.03, "highest_filled_level_eV": -3.71, "dipole_D": -5.58, "starts_tried": 17}, {"distance_Å": 1.0, "screening": 0.00564, "electrons": "44 σ, 50 π, 20 δ, 4 φ", "spin": 2, "S²": 2.02, "highest_filled_level_eV": -3.66, "dipole_D": -5.89, "starts_tried": 17}, {"distance_Å": 1.1, "screening": 0.00388, "electrons": "44 σ, 50 π, 20 δ, 4 φ", "spin": 2, "S²": 2.02, "highest_filled_level_eV": -3.62, "dipole_D": -6.31, "next_configuration_eV": 0.98, "starts_tried": 16}, {"distance_Å": 1.2, "screening": 0.00268, "electrons": "44 σ, 50 π, 20 δ, 4 φ", "spin": 2, "S²": 2.02, "highest_filled_level_eV": -3.55, "dipole_D": -6.7, "next_configuration_eV": 0.76, "starts_tried": 16}, {"distance_Å": 1.3, "screening": 0.00185, "electrons": "44 σ, 50 π, 20 δ, 4 φ", "spin": 2, "S²": 2.01, "highest_filled_level_eV": -3.44, "dipole_D": -7.0, "next_configuration_eV": 0.48, "starts_tried": 16}, {"distance_Å": 1.4, "screening": 0.00127, "electrons": "44 σ, 50 π, 20 δ, 4 φ", "spin": 2, "S²": 2.01, "highest_filled_level_eV": -3.31, "dipole_D": -7.24, "next_configuration_eV": 0.18, "starts_tried": 19}, {"distance_Å": 1.5, "screening": 0.000859, "electrons": "45 σ, 49 π, 20 δ, 4 φ", "spin": 2, "S²": 2.01, "highest_filled_level_eV": -3.63, "dipole_D": -2.32, "next_configuration_eV": 0.1, "starts_tried": 18}, {"distance_Å": 1.6, "screening": 0.000565, "electrons": "45 σ, 49 π, 20 δ, 4 φ", "spin": 2, "S²": 2.01, "highest_filled_level_eV": -3.42, "dipole_D": -2.64, "next_configuration_eV": 0.36, "starts_tried": 18}, {"distance_Å": 1.8, "screening": 0.000202, "electrons": "46 σ, 48 π, 20 δ, 4 φ", "spin": 0, "S²": 0.66, "highest_filled_level_eV": -3.36, "dipole_D": 0.88, "spin_in_other_methods": {"Hartree–Fock": 2}, "next_configuration_eV": 0.07, "starts_tried": 17}, {"distance_Å": 2.0, "screening": -1.18e-06, "electrons": "46 σ, 48 π, 20 δ, 4 φ", "spin": 0, "S²": 0.63, "highest_filled_level_eV": -3.49, "dipole_D": 0.33, "next_configuration_eV": 0.25, "starts_tried": 16}, {"distance_Å": 2.2, "screening": -0.000113, "electrons": "46 σ, 48 π, 20 δ, 4 φ", "spin": 0, "S²": 0.64, "highest_filled_level_eV": -3.63, "dipole_D": -0.35, "next_configuration_eV": 0.26, "starts_tried": 16}]}, "convergence_with_the_basis": [{"distance_Å": 0.5, "r²SCAN_eV": {"double_zeta": 3590.8, "triple_zeta": 3566.8, "quadruple_zeta": 3560.7}, "triple_over_quadruple_in_%": 0.2}, {"distance_Å": 1.0, "r²SCAN_eV": {"double_zeta": 252.5, "triple_zeta": 250.1, "quadruple_zeta": 248.7}, "triple_over_quadruple_in_%": 0.6}, {"distance_Å": 1.5, "r²SCAN_eV": {"double_zeta": 25.9, "triple_zeta": 25.42, "quadruple_zeta": 25.21}, "triple_over_quadruple_in_%": 0.8}, {"distance_Å": 1.8, "r²SCAN_eV": {"double_zeta": 5.181, "triple_zeta": 4.973, "quadruple_zeta": 4.903}, "triple_over_quadruple_in_%": 1.4}], "against_VASP": {"about": "How close VASP's PAW files can come. These are other runs than those above: r²SCAN without spin and with Fermi smearing of 0.3 eV, for the pair and its atoms, so that both codes treat spin and occupations alike. The values are free energies. VASP had its PBE-made files, a cubic box of 11 Å and the stated cutoff. Its error is against PySCF with all electrons, and includes those of its frozen cores, its overlapping spheres, its cutoff and its box, and that of PySCF's basis. The box's reached 3.5% in tests with Cs, at 3 eV. VASP's error is given as a percentage only where the all-electron repulsion is over 3 eV. A null is a run that didn't converge or finish, as VASP's may not where its spheres overlap far.", "values": [{"distance_Å": 1.1, "all_electrons_eV": 156.7, "VASP_eV": {"Y_sv and Au at 400 eV": 96.05, "Y_sv_GW and Au_sv_GW at 900 eV": 162.3}, "error_in_%": {"Y_sv and Au at 400 eV": -38.7, "Y_sv_GW and Au_sv_GW at 900 eV": 3.6}}, {"distance_Å": 1.2, "all_electrons_eV": 99.27, "VASP_eV": {"Y_sv and Au at 400 eV": 59.85, "Y_sv_GW and Au_sv_GW at 900 eV": 102.8}, "error_in_%": {"Y_sv and Au at 400 eV": -39.7, "Y_sv_GW and Au_sv_GW at 900 eV": 3.6}}, {"distance_Å": 1.3, "all_electrons_eV": 63.2, "VASP_eV": {"Y_sv and Au at 400 eV": 42.47, "Y_sv_GW and Au_sv_GW at 900 eV": 65.25}, "error_in_%": {"Y_sv and Au at 400 eV": -32.8, "Y_sv_GW and Au_sv_GW at 900 eV": 3.2}}, {"distance_Å": 1.4, "all_electrons_eV": 40.13, "VASP_eV": {"Y_sv and Au at 400 eV": 32.26, "Y_sv_GW and Au_sv_GW at 900 eV": 41.17}, "error_in_%": {"Y_sv and Au at 400 eV": -19.6, "Y_sv_GW and Au_sv_GW at 900 eV": 2.6}}, {"distance_Å": 1.5, "all_electrons_eV": 25.21, "VASP_eV": {"Y_sv and Au at 400 eV": 22.87, "Y_sv_GW and Au_sv_GW at 900 eV": 25.64}, "error_in_%": {"Y_sv and Au at 400 eV": -9.3, "Y_sv_GW and Au_sv_GW at 900 eV": 1.7}}, {"distance_Å": 1.6, "all_electrons_eV": 15.46, "VASP_eV": {"Y_sv and Au at 400 eV": 14.97, "Y_sv_GW and Au_sv_GW at 900 eV": 15.6}, "error_in_%": {"Y_sv and Au at 400 eV": -3.2, "Y_sv_GW and Au_sv_GW at 900 eV": 0.9}}, {"distance_Å": 1.8, "all_electrons_eV": 4.735, "VASP_eV": {"Y_sv and Au at 400 eV": 4.87, "Y_sv_GW and Au_sv_GW at 900 eV": 4.741}, "error_in_%": {"Y_sv and Au at 400 eV": 2.8, "Y_sv_GW and Au_sv_GW at 900 eV": 0.1}}, {"distance_Å": 2.0, "all_electrons_eV": -0.089, "VASP_eV": {"Y_sv and Au at 400 eV": -0.006, "Y_sv_GW and Au_sv_GW at 900 eV": -0.09}}, {"distance_Å": 2.2, "all_electrons_eV": -2.236, "VASP_eV": {"Y_sv and Au at 400 eV": -2.199, "Y_sv_GW and Au_sv_GW at 900 eV": -2.227}}, {"distance_Å": 2.4, "all_electrons_eV": -3.083, "VASP_eV": {"Y_sv and Au at 400 eV": -3.07, "Y_sv_GW and Au_sv_GW at 900 eV": -3.063}}]}, "run_times": ["a free atom's levels in PySCF, in r²SCAN and then Hartree–Fock, to choose its frozen core, 2 runs (1 atoms): 4 to 28 s each on 16 vCPUs (AMD EPYC).", "all-electron runs of a free atom in PySCF: a search of its configurations in r²SCAN, and then LDA, PBE0, ωB97M-V, Hartree–Fock, MP2 and CCSD(T), 2 runs (1 atoms): 127 to 216 s each on 16 vCPUs (AMD EPYC, Intel Xeon).", "all-electron runs of the pair at each distance in PySCF: a search of its configurations in r²SCAN, and then LDA, PBE0, ωB97M-V, Hartree–Fock, MP2 and CCSD(T) (2 atoms): 10,565 s on 32 vCPUs (AMD EPYC).", "a search of the pair's configurations, in all-electron Hartree–Fock in PySCF (2 atoms): 4,875 s on 32 vCPUs (Intel Xeon).", "all-electron runs of a free atom in PySCF, from each high-spin filling of its s and d orbitals: r²SCAN, LDA, PBE0, ωB97M-V, Hartree–Fock, MP2 and CCSD(T), 2 runs (1 atoms): 89 to 109 s each on 16 vCPUs (AMD EPYC).", "all-electron r²SCAN single points without spin in PySCF, of the pair and its atoms (2 atoms): 423 s on 16 vCPUs (AMD EPYC)."]}